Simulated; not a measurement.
{"formula": "Li4NiV3(PO4)4", "space_group": "Pm", "property": "electric field gradients and quadrupole couplings", "method": {"name": "r²SCAN+U (U = 2.4 eV on Ni and 1 eV on V)", "program": "our DFT code", "known_error": "In our tests on 74 crystals, none a known magnet or with a U, 83 quadrupole couplings lay typically 10% from the measured ones, but small ones can be far off, and in four salts with nearly degenerate d orbitals Fe's Mössbauer splittings were mostly 1.6 to 3 times too large."}, "notes": ["The gradients are for atoms at rest. Vzz is the tensor's principal value of largest size. A coupling is the size of eQVzz/h, for the isotope's tabulated quadrupole moment Q (Stone, IAEA, INDC(NDS)-0833, 2021). A site's number counts its element's sites in the structure's order.", "The gradient at Ni is less sure than the known error says. In our repeats of gradients over 0.3 × 10²¹ V/m² that passed our other checks, our DFT code's and VASP's sizes differed by over a quarter at 17 of 48 sites of Ni and 12 of 44 of Ir, against 4% of all others.", "The gradients are those of the magnetic state, whose order, uneven filling of the orbitals or slight distortion can give a site a gradient or an asymmetry that the structure's symmetry forbids. Where it makes a site's atoms differ, the largest is given. An NQR line leaves out the hyperfine field of that order, which would split it.", "The remaining notes are on the crystal's structure and ground state.", "In our tests on oxides, the gap in r²SCAN with a U missed measured ones by 0.5 eV on average, and was about as often too wide as too narrow.", "r²SCAN+U can choose the wrong magnetic order, or give one to a crystal that really has none."], "caution": "Some of these results are doubtful; see the notes after them.", "structure": {"cell": {"a": 4.693, "b": 5.969, "c": 10.26, "beta": 90.07}, "sites": [["Li", "2c", 0, 0.2494, 0], ["Li", "2c", 0.4984, 0.2503, 0.5067], ["Ni", "1a", 0.0187, 0, 0.7288], ["V", "1a", 0.4815, 0, 0.2313], ["V", "1b", 0.5187, 0.5, 0.7769], ["V", "1b", 0.9793, 0.5, 0.2785], ["P", "1a", 0.5885, 0, 0.9089], ["P", "1a", 0.9124, 0, 0.4179], ["P", "1b", 0.0842, 0.5, 0.5967], ["P", "1b", 0.4098, 0.5, 0.0939], ["O", "1a", 0.2365, 0, 0.412], ["O", "1a", 0.2638, 0, 0.9017], ["O", "1a", 0.7047, 0, 0.0493], ["O", "1a", 0.7932, 0, 0.5577], ["O", "1b", 0.2091, 0.5, 0.458], ["O", "1b", 0.2886, 0.5, 0.9546], ["O", "1b", 0.734, 0.5, 0.0985], ["O", "1b", 0.76, 0.5, 0.5986], ["O", "2c", 0.2195, 0.2935, 0.6676], ["O", "2c", 0.2719, 0.2949, 0.1641], ["O", "2c", 0.7298, 0.204, 0.8392], ["O", "2c", 0.7732, 0.2044, 0.3473]], "relaxed_in": "r²SCAN+U (U = 2.4 eV on Ni and 1 eV on V)", "starting_structure": "a calculated one from the Materials Project"}, "values": {"sites": {"Li1": {"Vzz_1e21_V_per_m2": -0.066, "asymmetry": 0.53, "isotope": "7Li", "quadrupole_coupling_size_MHz": 0.064, "highest_NQR_line_MHz": 0.033}, "Li2": {"Vzz_1e21_V_per_m2": -0.06, "asymmetry": 0.89, "isotope": "7Li", "quadrupole_coupling_size_MHz": 0.058, "highest_NQR_line_MHz": 0.033}, "Ni": {"Vzz_1e21_V_per_m2": -0.99, "asymmetry": 0.08, "isotope": "61Ni", "quadrupole_coupling_size_MHz": 3.88, "highest_NQR_line_MHz": 1.94}, "V1": {"Vzz_1e21_V_per_m2": 1.04, "asymmetry": 0.32, "Vzz_axis": "at 64° to its shortest bond (to O)", "isotope": "51V", "quadrupole_coupling_size_MHz": 1.31, "highest_NQR_line_MHz": 0.278}, "V2": {"Vzz_1e21_V_per_m2": 1.05, "asymmetry": 0.67, "Vzz_axis": "at 58° to its shortest bond (to O)", "isotope": "51V", "quadrupole_coupling_size_MHz": 1.32, "highest_NQR_line_MHz": 0.27}, "V3": {"Vzz_1e21_V_per_m2": 1.01, "asymmetry": 0.54, "Vzz_axis": "at 62° to its shortest bond (to O)", "isotope": "51V", "quadrupole_coupling_size_MHz": 1.27, "highest_NQR_line_MHz": 0.263}, "P1": {"Vzz_1e21_V_per_m2": -1.51, "asymmetry": 0.69}, "P2": {"Vzz_1e21_V_per_m2": -1.65, "asymmetry": 0.72}, "P3": {"Vzz_1e21_V_per_m2": -1.71, "asymmetry": 0.59}, "P4": {"Vzz_1e21_V_per_m2": -1.68, "asymmetry": 0.65}, "O1": {"Vzz_1e21_V_per_m2": 8.6, "asymmetry": 0.24, "isotope": "17O", "quadrupole_coupling_size_MHz": 5.32, "highest_NQR_line_MHz": 1.58}, "O2": {"Vzz_1e21_V_per_m2": 8.78, "asymmetry": 0.36, "isotope": "17O", "quadrupole_coupling_size_MHz": 5.44, "highest_NQR_line_MHz": 1.59}, "O3": {"Vzz_1e21_V_per_m2": 8.69, "asymmetry": 0.27, "isotope": "17O", "quadrupole_coupling_size_MHz": 5.38, "highest_NQR_line_MHz": 1.59}, "O4": {"Vzz_1e21_V_per_m2": 8.85, "asymmetry": 0.4, "isotope": "17O", "quadrupole_coupling_size_MHz": 5.48, "highest_NQR_line_MHz": 1.59}, "O5": {"Vzz_1e21_V_per_m2": 8.63, "asymmetry": 0.27, "isotope": "17O", "quadrupole_coupling_size_MHz": 5.34, "highest_NQR_line_MHz": 1.58}, "O6": {"Vzz_1e21_V_per_m2": 8.47, "asymmetry": 0.28, "isotope": "17O", "quadrupole_coupling_size_MHz": 5.24, "highest_NQR_line_MHz": 1.55}, "O7": {"Vzz_1e21_V_per_m2": 8.5, "asymmetry": 0.27, "isotope": "17O", "quadrupole_coupling_size_MHz": 5.26, "highest_NQR_line_MHz": 1.56}, "O8": {"Vzz_1e21_V_per_m2": 8.64, "asymmetry": 0.24, "isotope": "17O", "quadrupole_coupling_size_MHz": 5.35, "highest_NQR_line_MHz": 1.59}, "O9": {"Vzz_1e21_V_per_m2": 8.68, "asymmetry": 0.52, "isotope": "17O", "quadrupole_coupling_size_MHz": 5.37, "highest_NQR_line_MHz": 1.54}, "O10": {"Vzz_1e21_V_per_m2": 8.3, "asymmetry": 0.39, "isotope": "17O", "quadrupole_coupling_size_MHz": 5.14, "highest_NQR_line_MHz": 1.5}, "O11": {"Vzz_1e21_V_per_m2": 8.0, "asymmetry": 0.57, "isotope": "17O", "quadrupole_coupling_size_MHz": 4.95, "highest_NQR_line_MHz": 1.41}, "O12": {"Vzz_1e21_V_per_m2": 8.38, "asymmetry": 0.37, "isotope": "17O", "quadrupole_coupling_size_MHz": 5.19, "highest_NQR_line_MHz": 1.52}}}, "ground_state": {"method": "r²SCAN+U", "program": "our DFT code", "energy_above_hull_meV_per_atom": 32, "magnetic_order": "ferrimagnetic", "kind_of_order_is_decided_in_this_method": false}, "notes_on_the_results": {"notes": ["By Löwdin's projections, V1's d orbitals hold 3.53 electrons, and dxy + dx²−y² − (dxz + dyz)/2 − dz² is −0.09, with z along the axis of Vzz; V2's d orbitals hold 3.53 electrons, and dxy + dx²−y² − (dxz + dyz)/2 − dz² is −0.07, with z along the axis of Vzz; V3's d orbitals hold 3.54 electrons, and dxy + dx²−y² − (dxz + dyz)/2 − dz² is −0.09, with z along the axis of Vzz. These counts move charge from anions to cations, so they compare only between sites with like neighbours, and to about 0.03 electron. A positive imbalance makes Vzz more positive, but uneven p orbitals, which aren't counted, often outweigh it.", "Where the asymmetry is near 1, Vzz's sign and axis say little.", "The remaining notes are on the crystal's structure and ground state.", "The lowest calculated mixture of competing phases rests on the fitted energy of Ni, with which that metal's compounds are usually off by 0.1 eV for each of its atoms, and seldom by over 0.3. Alloys and other metal-rich compounds of Ni are left out in r²SCAN+U, and one of them might lower the mixture.", "The magnetic order is undecided, since the lowest states are too close to rank with confidence."]}, "run_times": {"this_property": ["Our DFT code, r²SCAN+U single point with electric field gradients (28 atoms, 140 k-points, spin-polarised): 86 s on 16 vCPUs (Intel Xeon).", "Our DFT code, r²SCAN+U single point (28 atoms, 140 k-points, spin-polarised): 95 s on 16 vCPUs (Intel Xeon).", "Together these used 48 vCPU-minutes."]}}